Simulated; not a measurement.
{"formula": "NaLiGa2Cl8", "space_group": "I-4m2", "property": "band gap", "method": {"name": "HSE06, without phonons or spin–orbit coupling, but for the values that name the coupling", "program": "dft"}, "notes": ["Coordinates of k are in the reciprocal axes of the conventional cell."], "caution": "The crystal's structure or ground state is in some doubt; see the notes after the results.", "structure": {"cell": {"a": 8.838, "c": 7.773}, "sites": [["Na", "2a", 0, 0, 0], ["Li", "2c", 0, 0.5, 0.25], ["Ga", "2b", 0, 0, 0.5], ["Ga", "2d", 0, 0.5, 0.75], ["Cl", "8i", 0.1947, 0, 0.6729], ["Cl", "8i", 0.3093, 0, 0.0732]], "relaxed_in": "r²SCAN+rVV10", "starting_structure": "a calculated one from the Alexandria database"}, "values": {"band_gap_eV": 5.68, "gap_type": "indirect", "valence_top_at": "zone-boundary point k = (0.5, 0, 0.5)", "conduction_bottom_at": "Γ", "least_direct_gap_eV": 5.71, "least_direct_gap_at": "Γ", "band_gap_with_spin_orbit_eV": 5.67}, "ground_state": {"method": "r²SCAN+rVV10", "program": "dft", "energy_above_hull_meV_per_atom": 60, "band_gap_eV": 4.8, "magnetic_order": "none"}, "notes_on_the_results": {"notes": ["The gap with spin–orbit coupling is HSE06's, less the 0.01 eV that the coupling takes from the gap in r²SCAN on this structure.", "The remaining notes are on the crystal's structure and ground state.", "The crystal's relaxation moved far from the starting structure.", "The crystal's strongest bonds, judged by their lengths, formed chains before its relaxation, and now form a three-dimensional network."], "on_the_method": {"known_error": "In our tests on ten ionic halides to which it gave 4 to 6 eV, HSE06 was 1.1 to 2.6 eV narrower than the measured band gap."}}, "run_times": {"this_property": ["HSE06 single point with band energies (12 atoms, 3×3×3 k-mesh, bands at 4 k-points): 26 s on 16 vCPUs (Intel Xeon).", "r²SCAN single point, 2 runs (12 atoms): 8 s (3×3×3 k-mesh) and 17 s (5×5×5 k-mesh) on 4 vCPUs (Intel Xeon).", "r²SCAN single point with band energies, 2 runs (12 atoms, 3×3×3 k-mesh): 15 s (bands at 25 k-points) and 16 s (bands at 37 k-points) on 4 vCPUs (Intel Xeon).", "r²SCAN+SOC single point with band energies (12 atoms, 3×3×3 k-mesh, with a search for the band edges over many further k-points): 20 s on 16 vCPUs (Intel Xeon).", "Together these used 16 vCPU-minutes.", "Of these, the runs added for a study of the band edges with spin–orbit coupling (methods run: r²SCAN, r²SCAN+SOC) used 9.1 vCPU-minutes.", "A calculation may also rest on runs that weren't added for it."]}}